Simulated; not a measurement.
{"material": "P-6m2 WN(10-10) on Pnnm PtGe₂(101)", "family": "joints between two conductors", "design": {"substrate": "PtGe2", "film": "WN", "fit": 1}, "method": "One abrupt interface between two stoichiometric slabs in vacuum, at 0 K, with the film strained to the substrate. Indices are on the axes of each space group's standard setting. Each crystal was relaxed beforehand in r²SCAN+rVV10 in VASP. The learned potential PET-MAD ranked its faces and endings, and with D3 chose the arrangement, and but for magnetic metals and some other magnets set the film's thinning and inner displacements and each slab's far face, which DFT holds as they are. r²SCAN+rVV10 in our DFT code (PAW, 480 eV, dipole correction) relaxed up to 6 Å on each side of the interface, and the same atoms of each slab alone, for up to three pairs of endings. The values are those of the pair with the highest work of separation less the cost of its two cuts, which is the potential's less what the bare slabs gain in DFT.", "check_against_measurements": {"summary": "The works were compared with published values for 30 pairs. The 6 pairs of solid elements, whose values rest on estimated surface energies, were 0.27 J/m² off (root mean square), but the 24 of a metal on a carbide, nitride or boride, mostly measured as liquid drops and then raised by 28% (the median by which the solid metals' calculated surface energies exceed their liquids' measured surface tensions), were 1.3 J/m² too high on average, and their differences hardly beat predicting none (1.15 against 1.26 J/m²). The work functions of 41 faces, nearly all of elements, were 0.31 eV off, and 0.11 eV too low on average. Works between other compounds, and the distance, are unchecked. About a fifth of the library was added after this comparison: most of its magnets, ordered alloys and semimetals, every crystal of over 24 atoms, and those with Pr, Nd or a noble gas.", "properties": {"work of separation": {"bar": "missed, with an error in a change of 1.18 J/m², against a bar of 0.45 and 1.44 for predicting no change", "least_change_taken_as_resolved": "1.45 J/m²"}, "contact potential": {"bar": "missed, with an error in a change of 0.41 eV, against a bar of 0.30 and 0.82 for predicting no change", "least_change_taken_as_resolved": "0.45 eV"}}}, "warnings": ["Nothing tests how far the two crystals would react in time, or whether this interface could be grown. Other faces, endings or oxygen contents can give very different values."], "substrate": {"formula": "PtGe2", "space_group": "Pnnm", "lattice_lengths_A": [5.759, 6.216, 2.939], "face": "(101)", "cells_in_the_ending": 1, "outer_planes_before_relaxing": "Ge₂, Pt₂ at 0.4 Å, Ge₂ at 0.9 Å, Ge₂ at 2.6 Å", "on_the_relaxed_bare_face": "each element's outermost atom lies at a depth of 0.0 Å for Pt and 0.0 Å for Ge", "bare_work_function_eV": 4.54}, "film": {"formula": "WN", "space_group": "P-6m2", "lattice_lengths_A": [2.845, 2.845, 2.888], "face": "(10-10)", "cells_in_the_ending": 1, "outer_planes_before_relaxing": "N, W at 0.8 Å, N at 2.5 Å", "on_the_relaxed_bare_face": "each element's outermost atom lies at a depth of 0.0 Å for N and 0.7 Å for W", "note": "The lattice lengths are the unstrained crystal's, and the bare levels the strained film's.", "bare_work_function_eV": 5.08}, "fit": "5 cells of WN(10-10) on 1 of PtGe₂(101), with [2-423] along [010], in 40.2 Å² and 80 atoms; the film is strained by +0.5% and −2.7% in the plane and +1.1% along its normal", "values": {"work_of_separation_J_per_m2": 1.21, "shortest_distance_across_A": 2.02, "contact_potential_eV": 0.54}, "standard_errors": {}, "definitions": {"work_of_separation_J_per_m2": "The energy to part the interface into two relaxed slabs, with the film still strained.", "shortest_distance_across_A": "The shortest distance between an atom of the substrate and one of the film.", "contact_potential_eV": "The film's work function less the substrate's, on the bare faces that join."}, "search": ["the learned potential PET-MAD, with D3's dispersion, relaxed 32 placings, and has a work of separation of 1.02 J/m² for this one", "PtGe₂ ends, before relaxing and in one cell of its face, in Ge₂, Pt₂ at 0.4 Å, Ge₂ at 0.9 Å, Ge₂ at 2.6 Å", "WN ends, before relaxing and in one cell of its face, in N, W at 0.8 Å, N at 2.5 Å"], "other_endings": [], "bonding": "shortest distance across 2.02 Å (N–Ge, the film's atom first); contacts within 1.17 times their covalent radii and 0.7 Å of both atoms' shortest: N–Ge 5.0 per nm² at 2.02 Å, N–Pt 2.5 per nm² at 2.30 Å, W–Pt 2.5 per nm² at 3.20 Å", "structure": {"cell_A": [[6.216, 0.0, 0.0], [0.0, 6.465, 0.0], [0.0, 0.0, 38.4]], "symbols": "Ge Ge Pt Pt Ge Ge Ge Ge Pt Pt Ge Ge Ge Ge Pt Pt Ge Ge Ge Ge Pt Pt Ge Ge Ge Ge Pt Pt Ge Ge W N W N W N W N W N W N W N W N W N W N W N W N W N W N W N W N W N W N W N W N W N W N W N W N W N", "substrate_atoms": 30, "positions_from_the_learned_potential_A": [[2.3, 4.62, 7.24], [0.83, 1.39, 7.24], [0.06, 5.57, 7.59], [3.07, 2.34, 7.59], [3.97, 0.02, 7.71], [5.38, 3.25, 7.71], [2.3, 3.18, 9.77], [0.81, 6.41, 9.77], [6.2, 4.03, 10.11], [3.12, 0.8, 10.11], [3.92, 4.93, 10.5], [5.4, 1.7, 10.5], [2.32, 1.82, 12.29], [0.79, 5.05, 12.29], [0.0, 2.67, 12.73], [3.11, 5.9, 12.73], [3.9, 3.53, 13.17], [5.43, 0.29, 13.17], [2.31, 0.39, 14.95], [0.79, 3.66, 14.96], [0.0, 1.31, 15.29], [3.12, 4.55, 15.35], [3.89, 2.14, 15.79], [5.46, 5.38, 15.94], [2.3, 4.55, 17.74], [0.76, 1.26, 17.69], [6.18, 5.38, 18.29], [3.09, 2.19, 18.1], [3.89, 6.38, 18.55], [5.37, 3.01, 18.54], [3.4, 2.16, 31.16], [2.78, 4.11, 30.43], [2.16, 2.81, 28.77], [1.54, 4.75, 27.91], [3.4, 2.16, 26.27], [2.78, 4.1, 25.43], [2.17, 2.81, 23.77], [1.54, 4.76, 23.0], [3.38, 2.17, 21.26], [2.78, 4.12, 20.62], [4.64, 4.75, 31.16], [4.02, 0.23, 30.43], [3.4, 5.4, 28.77], [2.78, 0.87, 27.91], [4.64, 4.75, 26.27], [4.02, 0.22, 25.43], [3.41, 5.4, 23.79], [2.79, 0.88, 22.97], [4.65, 4.73, 21.34], [4.02, 0.18, 20.56], [5.89, 0.87, 31.16], [5.26, 2.81, 30.43], [4.64, 1.52, 28.77], [4.02, 3.46, 27.91], [5.89, 0.87, 26.27], [5.26, 2.81, 25.43], [4.65, 1.52, 23.77], [4.03, 3.45, 22.97], [5.92, 0.85, 21.33], [5.31, 2.81, 20.56], [0.91, 3.46, 31.16], [0.29, 5.4, 30.43], [5.88, 4.11, 28.77], [5.26, 6.04, 27.91], [0.91, 3.45, 26.27], [0.29, 5.39, 25.43], [5.89, 4.11, 23.79], [5.27, 6.04, 22.97], [0.95, 3.45, 21.35], [0.31, 5.39, 20.56], [2.16, 6.04, 31.16], [1.54, 1.52, 30.43], [0.91, 0.23, 28.77], [0.29, 2.17, 27.91], [2.16, 6.04, 26.27], [1.54, 1.51, 25.43], [0.92, 0.23, 23.78], [0.29, 2.17, 22.99], [2.15, 6.04, 21.34], [1.53, 1.51, 20.62]], "relaxed_positions_A": [[2.3, 4.62, 7.24], [0.83, 1.39, 7.24], [0.06, 5.57, 7.59], [3.07, 2.34, 7.59], [3.97, 0.02, 7.71], [5.38, 3.25, 7.71], [2.3, 3.18, 9.77], [0.81, 6.41, 9.77], [6.2, 4.03, 10.11], [3.12, 0.8, 10.11], [3.92, 4.93, 10.5], [5.4, 1.7, 10.5], [2.32, 1.82, 12.29], [0.79, 5.05, 12.29], [0.0, 2.67, 12.73], [3.11, 5.9, 12.73], [3.9, 3.53, 13.17], [5.43, 0.29, 13.17], [2.3, 0.44, 14.95], [0.77, 3.69, 14.95], [-0.01, 1.35, 15.28], [3.1, 4.59, 15.33], [3.89, 2.19, 15.8], [5.44, 5.42, 15.93], [2.26, 4.61, 17.69], [0.74, 1.3, 17.65], [6.15, 5.42, 18.29], [3.04, 2.23, 18.11], [3.87, 6.41, 18.55], [5.33, 3.04, 18.53], [3.44, 2.16, 31.17], [2.82, 4.1, 30.44], [2.2, 2.81, 28.78], [1.58, 4.75, 27.92], [3.44, 2.16, 26.28], [2.82, 4.09, 25.44], [2.2, 2.8, 23.78], [1.57, 4.75, 23.02], [3.41, 2.17, 21.29], [2.82, 4.11, 20.63], [4.69, 4.75, 31.17], [4.06, 0.22, 30.44], [3.44, 5.4, 28.78], [2.82, 0.87, 27.92], [4.69, 4.74, 26.28], [4.06, 0.22, 25.44], [3.45, 5.38, 23.78], [2.83, 0.87, 22.98], [4.68, 4.73, 21.36], [4.04, 0.19, 20.55], [5.93, 0.87, 31.17], [5.31, 2.81, 30.44], [4.68, 1.52, 28.78], [4.06, 3.45, 27.92], [5.93, 0.86, 26.28], [5.31, 2.8, 25.44], [4.69, 1.51, 23.79], [4.07, 3.43, 22.99], [5.95, 0.86, 21.34], [5.34, 2.82, 20.53], [0.96, 3.45, 31.17], [0.33, 5.39, 30.44], [5.93, 4.1, 28.78], [5.31, 6.04, 27.92], [0.96, 3.45, 26.28], [0.33, 5.39, 25.44], [5.92, 4.11, 23.79], [5.31, 6.05, 22.99], [0.99, 3.45, 21.37], [0.34, 5.41, 20.56], [2.2, 6.04, 31.17], [1.58, 1.52, 30.44], [0.96, 0.22, 28.78], [0.34, 2.16, 27.92], [2.2, 6.04, 26.28], [1.58, 1.51, 25.44], [0.95, 0.23, 23.78], [0.32, 2.17, 23.0], [2.19, 6.03, 21.36], [1.57, 1.5, 20.6]], "largest_force_eV_per_A": 0.045}, "notes_on_the_results": {"warnings": ["Alone, the slab of PtGe₂ has rearranged, moving an atom of Ge by 1.6 Å, much as in the joined cell. Its bare levels are that slab's, and the work is measured against it."]}, "run_times": ["structure search with the learned potential PET-MAD and D3 (80 atoms): 188 s on 16 vCPUs (AMD EPYC).", "r²SCAN+rVV10 relaxation of a slab in our DFT code, 3 runs (30 to 80 atoms): 47 to 359 s each on 16 vCPUs (Intel Xeon).", "r²SCAN+rVV10 single point of a slab in our DFT code, 3 runs (30 to 80 atoms): 39 to 192 s each on 16 vCPUs (Intel Xeon)."]}